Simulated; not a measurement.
{"formula": "ThFe4Al8", "space_group": "I4/mmm", "property": "magnetocrystalline anisotropy and orbital moments", "method": {"name": "r²SCAN with spin–orbit coupling, in the projected form, by second variation, summed by tetrahedra, without the spins' canting", "program": "dft", "known_error": "On 20 ferromagnetic metals in our tests, given their measured structures and orders, it had the measured easy direction for 16 and the anisotropy constant within a factor of two for 10, but another order can reverse its sign. r²SCAN has no unique form for spins that can tilt. On 60 random magnets with small cells, in the DFT code but with smearing, older PAW data and coarser k-meshes, the spin–orbit part in its multicollinear form, which we trust less, differed from the projected form's by a median of 21%, and had the other sign for 6."}, "notes": ["With so heavy an element, second variation can be a third off a self-consistent result.", "The anisotropy is for 0 K, and includes the dipolar energy. We haven't tested the orbital moments against measurements.", "The remaining notes are on the crystal's structure and ground state.", "r²SCAN can give a metal moments that are too large, or that the real one lacks, and can choose the wrong order."], "values": {"anisotropy_constant_MJ_per_m3": 1.69, "anisotropy_energy_meV_per_magnetic_atom": 0.52, "easy_axis": "c", "direction_is_clear_of_the_k_point_error": true, "orbital_moments_μB": {"spins along c": {"Fe": 0.076}, "spins along a": {"Fe": 0.058}}}, "structure": {"cell": {"a": 8.841, "c": 5.008}, "sites": [["Th", "2a", 0, 0, 0], ["Fe", "8f", 0.25, 0.25, 0.25], ["Al", "8i", 0.3477, 0, 0], ["Al", "8j", 0.275, 0.5, 0]], "relaxed_in": "r²SCAN", "starting_structure": "a calculated one from the Materials Project"}, "ground_state": {"method": "r²SCAN", "program": "dft", "energy_above_hull_meV_per_atom": 0, "magnetic_order": "antiferromagnetic"}, "notes_on_the_results": {"notes": ["In the calculated order, spins are parallel out to 2.50 Å, and opposed in all of the Fe–Fe pairs at 4.42 Å and in none at 5.01 Å. The real crystal's pattern can be another.", "Spin–orbit coupling is added to the collinear state by second variation. In r²SCAN the spin moments within atomic spheres are Fe ±2.13 μB.", "The easy axis is c. Spins at right angles to it, along a, cost 0.52 meV per magnetic atom more, so K = 1.69 MJ/m³, to within about 0.03 from the k-points and how they are summed.", "In meV per magnetic atom, the energy along a less that along c is made of +0.48 from spin–orbit coupling in second variation with smearing, −0.02 from removing the smearing and +0.05 from the dipolar fields between the atoms (without a sample's shape). Half the change in each element's spin–orbit energy is Th +0.35, Fe +0.11, Al +0.00. That splits what two elements cause together equally between them, and would add up to the first part if second order were exact.", "Orbital moments are means over a site's atoms, projected on orthogonalised (Löwdin) atomic orbitals, in second variation, and positive where parallel to the atom's spin.", "The dipolar part is summed over the spin density of the run without spin–orbit coupling. It leaves out each atom's field on itself, taking an atom to be all the points that lie nearest to it.", "In its projected form, r²SCAN sees the spin density only along the direction that is being tested, so a tilt of the spins away from that direction has no exchange field. Symmetry lets the spins cant when they lie along some of these directions. The projected form leaves out the energy of that canting, which can exceed the whole anisotropy, and reverse its sign.", "The finest k-mesh has 2,880 points. The directions' energies are summed on it by tetrahedra, which have no smearing but converge more slowly with the k-mesh. The density, the spin and orbital moments and the elements' shares have a Gaussian smearing of 0.1 eV. The PAW data and the cutoff, of 561 eV, are the defaults of the DFT code."]}, "run_times": {"this_property": ["r²SCAN single point (13 atoms, 360 k-points, spin-polarised): 56 s on 4 vCPUs (Intel Xeon).", "NumPy and SciPy, dipolar sum over the spin density: 12 s on 4 vCPUs (Intel Xeon).", "r²SCAN single point with force-theorem magnetic anisotropy, continued from the converged state (13 atoms, 360 k-points, 2,880-point k-mesh for the non-self-consistent bands, spin-polarised): 8.2 min on 4 vCPUs (Intel Xeon).", "Together these used 37 vCPU-minutes."]}}